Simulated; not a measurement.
{"title": "The residual resistivity of IrAl (CsCl type) with Si on sites of Al, 2.8 for each 100 of all its sites, which is 6% of its Al sites", "composition, at.%": {"Ir": 50.0, "Al": 47.2, "Si": 2.8}, "the perfect crystal": "IrAl (CsCl type), Pm-3m (221)", "series": ["The residual resistivity of IrAl (CsCl type) with Si on sites of Al", "The residual resistivity of IrAl (CsCl type) with defects, about 3 for each 100 of all the crystal's sites", "The residual resistivity of aluminides with Si on sites of Al, about 3 for each 100 of all the crystal's sites"], "method": "The Kubo–Greenwood formula, summed by our own script on the levels and velocities of plane-wave PAW DFT in VASP 6.6.1, in r²SCAN, PBEsol and LDA, all on structures that PBEsol relaxed at 400 eV on 2×2×2 k-points. Each method has one self-consistent run on each cell, on 8 other inequivalent k-points, at 400 eV, with a Gaussian smearing of 0.1 eV and the PBE PAW datasets Al, Si and Ir. The runs have no spin, and no moments were tried. A periodic cell conducts perfectly by itself, so each one's conductivity, as a mean over directions, was summed with an added scattering rate η of 0.1 to 0.5 eV (a Lorentzian's half width), and fitted to 1/(ρ + aη) + cη. The result is the cells' mean ρ, and the extrapolation is our own. The atoms are at rest, so it leaves out phonons, as well as grain boundaries, surfaces, spin–orbit coupling and localisation beyond the cell.", "structures found by": "Three supercells of different shapes each had 106 Ir and 106 Al sites. In each, 6 random Al atoms were replaced by Si. Each cell was shaken and relaxed on the learned potential PET-MAD, and PBEsol then relaxed its atoms and its cell. The disorder is frozen in, and wasn't annealed. We didn't calculate whether the crystal would hold so much, or would hold it in this form, so a real film may instead have other defects, clusters or a second phase.", "our tests": "We compared about 680 of our results with about 3 defects for each 100 sites, in PBEsol, with the dilute limit by another method and program, which they needn't match exactly. In hosts with ample carriers, about 530 defects with no spin gave a median of 0.99 times that limit, with four fifths between 0.78 and 1.22 times, and all between 0.3 and 2.5. Another 70 weak scatterers, whose limit is under 5 µΩ·cm, gave 0.8 to 2.3 times, and 34 that were run with spin 0.2 to 1.9. In semimetals and other hosts with few carriers, 46 gave 0.1 to 3.3 times. That leaves out the cases that we call unresolved and ten whose guests lay in another place, and no larger amount was compared. The functionals share these errors, so their spread is no bound on them.", "lab check": "This method narrowly passed its lab check on crystals. r²SCAN (or PBEsol, for three with moments) was off by a factor of 1.32 on average, where our limit for passing is 1.35, against the measured residual resistivities of 21 crystals with 2 to 26% of vacancies or solutes. It gave 0.6 to 1.3 times the measured value, but 3.5 times for one nitride whose perfect crystal is unstable. It put in the right order all ten pairs that differ only in amount, and whose measured values differ by over 20%. None had interstitials or exchanged atoms, and none was of NiAl, TiN, Ru, Mo, Rh or Ir.", "doubts": ["Some of these results are doubtful; see the notes after them."], "the methods' range, as % of their mean": 23, "the first cell": {"vectors, Å": [[0.005, -11.953, 5.978], [2.991, -5.979, -11.958], [14.964, 2.985, 2.994]], "atoms, Å": [["Al", 4.5, -10.49, -7.47], ["Al", 4.49, -16.44, -4.48], ["Al", 4.5, -13.44, -4.48], ["Al", 4.49, -13.45, -1.5], ["Al", 4.47, -10.46, -4.49], ["Al", 4.5, -10.46, -1.5], ["Al", 4.49, -10.46, 1.5], ["Al", 4.47, -10.46, 4.49], ["Al", 4.46, -7.47, -4.46], ["Al", 4.49, -7.47, -1.5], ["Al", 4.5, -7.48, 1.5], ["Al", 4.49, -7.47, 4.49], ["Al", 4.49, -4.46, -7.47], ["Al", 4.52, -4.49, -4.49], ["Al", 4.49, -4.49, -1.5], ["Al", 4.48, -4.48, 1.5], ["Al", 7.48, -10.46, -7.5], ["Al", 4.49, -13.45, 1.5], ["Al", 4.49, -1.5, -1.5], ["Al", 4.5, -1.48, 1.5], ["Al", 7.49, -16.45, -4.48], ["Al", 7.5, -13.49, -4.48], ["Al", 7.49, -13.45, -1.5], ["Al", 7.48, -10.46, -1.47], ["Al", 7.48, -10.46, 1.47], ["Al", 7.51, -7.48, -7.5], ["Al", 7.48, -7.48, -1.47], ["Al", 7.48, -7.48, 1.5], ["Al", 7.48, -7.44, 4.49], ["Al", 10.47, -13.45, -4.48], ["Al", 7.45, -4.49, -7.47], ["Al", 7.48, -4.46, -4.49], ["Al", 7.48, -4.49, -1.49], ["Al", 7.48, -4.49, 1.49], ["Al", 10.47, -10.46, -7.47], ["Al", 7.49, -13.45, 1.49], ["Al", 7.48, -1.52, -1.49], ["Al", 7.48, -1.49, 1.5], ["Al", 10.47, -7.51, -7.47], ["Al", 10.48, -16.44, -4.48], ["Al", 10.47, -13.42, -1.5], ["Al", 10.5, -10.46, -4.48], ["Al", 10.47, -10.46, -1.5], ["Al", 10.48, -10.46, 1.5], ["Al", 10.51, -10.46, 4.49], ["Al", 10.5, -7.48, -4.48], ["Al", 10.47, -7.48, -1.5], ["Al", 10.47, -7.48, 1.5], ["Al", 10.48, -7.47, 4.48], ["Al", 13.46, -13.46, -4.48], ["Al", 10.47, -4.49, -4.45], ["Al", 10.47, -4.49, -1.49], ["Al", 10.48, -4.49, 1.5], ["Al", 10.48, -4.49, 4.48], ["Al", 10.47, -1.5, -4.48], ["Al", 10.47, -1.5, -1.49], ["Al", 10.47, -1.49, 1.5], ["Al", 13.47, -7.47, -7.47], ["Al", 10.47, 1.49, 1.5], ["Al", 13.47, -13.45, -1.49], ["Al", 13.47, -10.46, -4.48], ["Al", 13.47, -10.46, -1.49], ["Al", 13.47, -10.47, 1.5], ["Al", 13.48, -10.47, 4.49], ["Al", 13.47, -7.47, -4.49], ["Al", 13.47, -7.48, -1.49], ["Al", 13.47, -7.47, 1.49], ["Al", 13.47, -7.47, 4.49], ["Al", 13.47, -7.47, 7.48], ["Al", 13.49, -4.49, -7.47], ["Al", 13.46, -4.48, -4.48], ["Al", 13.47, -4.48, -1.49], ["Al", 13.47, -4.48, 1.49], ["Al", 13.47, -4.49, 4.49], ["Al", 16.46, -10.46, -4.48], ["Al", 13.46, -1.5, -4.48], ["Al", 13.44, -1.5, -1.49], ["Al", 13.47, -1.5, 1.5], ["Al", 13.47, -1.49, 4.49], ["Al", 13.47, 1.49, 1.5], ["Al", 16.46, -4.49, -7.47], ["Al", 16.47, -13.46, -1.49], ["Al", 16.46, -10.46, -1.49], ["Al", 16.46, -10.47, 1.5], ["Al", 1.5, -13.42, 1.49], ["Al", 16.46, -7.47, -4.48], ["Al", 16.46, -7.48, -1.5], ["Al", 1.5, -10.46, -1.49], ["Al", 1.5, -10.46, 1.49], ["Al", 1.5, -10.46, 4.49], ["Al", 16.43, -4.48, -4.48], ["Al", 16.46, -4.51, -1.5], ["Al", 1.5, -7.47, -1.5], ["Al", 1.5, -7.47, 1.49], ["Al", 4.49, -13.45, -7.47], ["Al", 16.46, -1.5, -4.51], ["Al", 1.5, -4.48, -1.46], ["Al", 1.5, -4.48, 1.5], ["Al", 1.5, -1.5, -1.5], ["Al", 4.49, -7.47, -10.49], ["Si", 4.49, -7.47, -7.47], ["Si", 7.48, -10.5, -4.48], ["Si", 7.49, -10.46, 4.48], ["Si", 7.49, -7.43, -4.49], ["Si", 10.47, -4.49, -7.46], ["Si", 1.5, -4.48, -4.49], ["Ir", 3.0, -11.95, -8.97], ["Ir", 17.95, -2.99, -8.96], ["Ir", 3.0, -14.94, -5.98], ["Ir", 3.0, -14.94, -2.99], ["Ir", 3.0, -11.95, -5.98], ["Ir", 3.0, -11.95, -2.99], ["Ir", 3.0, -11.96, 0.0], ["Ir", 3.0, -11.96, 2.99], ["Ir", 3.02, -8.94, -8.94], ["Ir", 3.04, -8.93, -6.01], ["Ir", 3.0, -8.96, -2.99], ["Ir", 3.0, -8.96, 0.0], ["Ir", 3.0, -8.96, 2.99], ["Ir", 3.02, -6.01, -8.93], ["Ir", 3.0, -5.98, -5.98], ["Ir", 2.97, -5.95, -3.02], ["Ir", 3.0, -5.98, 0.0], ["Ir", 3.0, -5.97, 2.99], ["Ir", 2.96, -3.03, -5.95], ["Ir", 2.97, -3.02, -3.02], ["Ir", 3.0, -2.99, 0.0], ["Ir", 3.0, 0.0, 0.01], ["Ir", 5.99, -14.94, -5.97], ["Ir", 5.99, -14.94, -2.99], ["Ir", 6.02, -11.92, -5.95], ["Ir", 6.01, -11.92, -3.01], ["Ir", 5.99, -11.96, 0.0], ["Ir", 6.02, -11.93, 3.02], ["Ir", 5.96, -8.94, -8.93], ["Ir", 6.01, -8.94, -5.96], ["Ir", 6.05, -8.97, -3.06], ["Ir", 5.98, -8.96, 0.0], ["Ir", 6.02, -8.99, 3.02], ["Ir", 6.01, -8.99, 5.96], ["Ir", 5.96, -6.01, -8.93], ["Ir", 5.98, -6.04, -5.98], ["Ir", 6.01, -6.01, -3.02], ["Ir", 5.98, -5.98, 0.0], ["Ir", 5.99, -5.98, 2.99], ["Ir", 5.98, -2.99, -5.98], ["Ir", 5.98, -2.99, -2.99], ["Ir", 5.98, -2.99, 0.0], ["Ir", 5.98, -2.99, 2.99], ["Ir", 6.01, 0.02, -0.02], ["Ir", 9.01, -14.97, -2.96], ["Ir", 8.95, -11.93, -5.95], ["Ir", 8.95, -11.93, -3.02], ["Ir", 8.98, -11.96, 0.0], ["Ir", 8.96, -11.93, 3.02], ["Ir", 8.91, -8.96, -5.92], ["Ir", 8.93, -8.97, -3.04], ["Ir", 8.98, -8.97, 0.0], ["Ir", 8.95, -8.99, 3.02], ["Ir", 8.96, -8.99, 5.96], ["Ir", 9.0, -5.95, -8.93], ["Ir", 8.97, -5.98, -5.97], ["Ir", 8.95, -6.01, -3.02], ["Ir", 8.98, -5.98, 0.0], ["Ir", 8.98, -5.98, 2.99], ["Ir", 9.01, -3.03, -6.01], ["Ir", 8.98, -2.99, -2.99], ["Ir", 8.98, -2.99, 0.0], ["Ir", 8.98, -2.99, 2.99], ["Ir", 8.95, 0.02, -0.02], ["Ir", 11.95, -14.97, -2.96], ["Ir", 11.97, -11.96, -5.98], ["Ir", 11.97, -11.96, -2.99], ["Ir", 11.97, -11.96, 0.0], ["Ir", 11.97, -11.96, 2.99], ["Ir", 11.97, -8.97, -5.98], ["Ir", 11.97, -8.97, -2.99], ["Ir", 11.97, -8.97, 0.0], ["Ir", 11.97, -8.97, 2.99], ["Ir", 11.97, -8.97, 5.98], ["Ir", 11.94, -5.96, -8.94], ["Ir", 11.93, -5.95, -6.01], ["Ir", 11.97, -5.98, -2.99], ["Ir", 11.97, -5.98, 0.0], ["Ir", 11.97, -5.98, 2.99], ["Ir", 11.97, -5.98, 5.98], ["Ir", 11.94, -3.02, -6.0], ["Ir", 11.97, -2.99, -2.99], ["Ir", 11.97, -2.99, 0.0], ["Ir", 11.97, -2.99, 2.99], ["Ir", 11.97, 0.0, 0.01], ["Ir", 11.97, 0.0, 2.99], ["Ir", 14.96, -14.94, -2.99], ["Ir", 14.96, -11.96, -2.99], ["Ir", 14.97, -11.96, 0.01], ["Ir", 14.99, -11.98, 3.02], ["Ir", 14.97, -8.97, -5.98], ["Ir", 14.97, -8.97, -2.99], ["Ir", 14.97, -8.97, 0.0], ["Ir", 14.97, -8.97, 2.99], ["Ir", 14.97, -8.97, 5.98], ["Ir", 14.96, -5.98, -5.98], ["Ir", 14.97, -5.98, -2.99], ["Ir", 14.97, -5.98, 0.0], ["Ir", 14.97, -5.98, 2.99], ["Ir", 14.97, -5.98, 5.98], ["Ir", 14.96, -2.99, -5.97], ["Ir", 15.0, -2.96, -2.96], ["Ir", 14.99, -2.97, -0.02], ["Ir", 14.96, -2.99, 2.99], ["Ir", 14.99, -0.03, -0.02], ["Ir", 14.96, 0.0, 2.99]]}, "notes_on_the_results": {"doubts": ["In r²SCAN the cells differ so much that the value is over 15% unsure.", "In r²SCAN, PBEsol and LDA a higher range of η moves the value by over 20%.", "The perfect crystal should give zero, but gives 1.2 µΩ·cm in r²SCAN, 2.0 µΩ·cm in PBEsol and 2.2 µΩ·cm in LDA, as the fit can take low transitions between a crystal's own bands for scattering. So the method may not resolve this value, which could be much too high."]}, "run_times": ["relaxations with the learned potential PET-MAD, and not DFT, 4 runs (212 atoms): 25 to 33 s each on 4 vCPUs (AMD EPYC).", "PBEsol relaxation, in VASP, 4 runs (212 atoms): 726 to 1,827 s each on 32 vCPUs (AMD EPYC).", "r²SCAN single point with optical matrix elements, in VASP, 6 runs (212 atoms): 1,702 to 3,529 s each on 32 vCPUs (AMD EPYC).", "PBEsol single point with optical matrix elements, in VASP, 6 runs (212 atoms): 1,143 to 2,214 s each on 32 vCPUs (AMD EPYC, Intel Xeon).", "LDA single point with optical matrix elements, in VASP, 6 runs (212 atoms): 776 to 2,043 s each on 32 vCPUs (AMD EPYC, Intel Xeon)."]}